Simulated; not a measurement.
{"formula": "TlBaTaS4", "space_group": "P2_1/m", "property": "relaxed structure and formation energy", "method": {"name": "r²SCAN+rVV10", "program": "our DFT code"}, "notes": ["A learned potential took the relaxation's first steps, and DFT finished it. No distortion of lower symmetry was looked for, except any that an order of spins or orbitals brings, so the crystal may be unstable against one.", "The values with spin–orbit coupling rest on a further run, with no atom moved. All the others leave it out. In our tests on six compounds, our DFT code and VASP differed by 0.01 eV per atom on average in the coupling's effect on the formation energy.", "The hull is built from a list of measured and predicted phases of these elements, in the same method. Most of those were relaxed by a learned potential and then loosely by DFT, which in a few left the potential's cell as it was.", "In our tests the cohesive energies of 22 transition metals missed by 0.4 eV per atom on average, and a compound carries its elements' errors in proportion.", "Without spin–orbit coupling, which lowers free atoms of Tl, Pb, Bi and Po, the cohesive energy is too high.", "A label such as S1 counts that element's sites, in the structure's order.", "The gap in r²SCAN+rVV10 is typically 20 to 30% too narrow, by our tests."], "structure": {"cell": {"a": 7.298, "b": 6.874, "c": 8.651, "beta": 107.57}, "sites": [["Tl", "2e", 0.2234, 0.25, 0.4331], ["Ba", "2e", 0.2623, 0.25, 0.9409], ["Ta", "2e", 0.7055, 0.25, 0.7941], ["S", "2e", 0.882, 0.25, 0.0605], ["S", "2e", 0.8979, 0.25, 0.632], ["S", "4f", 0.4962, 0.0088, 0.2542]], "relaxed_in": "r²SCAN+rVV10", "before_relaxation": {"source": "a calculated one from the Alexandria database", "space_group": "P2_1/m", "cell": {"a": 7.458, "b": 6.976, "c": 8.939, "beta": 106.52}, "sites": [["Tl", "2e", 0.2427, 0.25, 0.434], ["Ba", "2e", 0.2615, 0.25, 0.9387], ["Ta", "2e", 0.7151, 0.25, 0.803], ["S", "2e", 0.8876, 0.25, 0.059], ["S", "2e", 0.9041, 0.25, 0.6433], ["S", "4f", 0.4829, 0.0075, 0.2431]]}}, "values": {"formation_energy_eV_per_atom": -1.41, "energy_above_hull_meV_per_atom": 27, "cohesive_energy_eV_per_atom": 5.01, "band_gap_eV": 2.83, "gap_is_direct": true, "least_direct_gap_eV": 2.83, "density_g_per_cm3": 5.22, "volume_Å3_per_atom": 29.55, "magnetic_order": "none", "formation_energy_with_spin_orbit_eV_per_atom": -1.384, "band_gap_with_spin_orbit_eV": 2.73, "least_direct_gap_with_spin_orbit_eV": 2.8, "dimensions_of_bonding": 3, "is_polar": false, "nearest_neighbours_Å": {"Ta–S": 2.26, "Ba–S": 3.15, "Tl–S": 3.31}, "neighbours": {"Tl": "8 S at 3.31 to 3.55 Å", "Ba": "8 S at 3.15 to 3.59 Å", "Ta": "4 S (1 at 2.26, 2 at 2.27 and 1 at 2.28 Å) [TaS₄ tetrahedron, angles 103 to 112°]", "S1": "1 Ta at 2.28 Å, 3 Ba (1 at 3.24 and 2 at 3.59 Å) and 1 Tl at 3.43 Å", "S2": "1 Ta at 2.26 Å, 1 Ba at 3.15 Å and 3 Tl (1 at 3.33 and 2 at 3.55 Å)", "S3": "1 Ta at 2.27 Å, 2 Ba at 3.20 and 3.30 Å and 2 Tl at 3.31 and 3.37 Å"}, "shortest_distances_of_other_pairs_Å": {"Ba–Ta": 3.82, "Tl–Ta": 3.94}, "lowest_mixture_of_other_formulas": [{"formula": "Ba3Ta2S8", "space_group": "P2/m", "share_of_atoms": 0.619, "formation_energy_eV_per_atom": -1.834, "structure_is_from": "the Materials Project"}, {"formula": "Tl3TaS4", "space_group": "I-43m", "share_of_atoms": 0.381, "formation_energy_eV_per_atom": -0.79, "structure_is_from": "the Materials Project"}], "energy_above_that_mixture_meV_per_atom": 27}, "notes_on_the_results": {"notes": ["Through its 8 S, Tl shares faces with 2 Ba, edges with 4 Tl, 2 Ba and 3 Ta, and corners with 2 Tl, 4 Ba and 2 Ta. Through its 8 S, Ba shares faces with 2 Tl, edges with 2 Tl, 4 Ba and 4 Ta, and corners with 4 Tl and 2 Ba. Through its 4 S, Ta shares edges with 3 Tl and 4 Ba, and corners with 2 Tl.", "The formation energy is relative to hcp Tl, bcc Ba, bcc Ta and orthorhombic S₈.", "Another structure of this formula, one built by analogy with a form of RbBaTaS₄, in space group Pnma, lies 26 meV per atom below the crystal. That structure has a formation energy of −1.436 eV per atom and 28.6 Å³ per atom, and is listed with 28 atoms in its primitive cell. On its own mesh of k-points, that structure's gap is 2.7 eV in r²SCAN+rVV10.", "No moments survive from a start with parallel spins.", "The band gap is direct, at Γ."], "on_the_method": {"known_error": "On compounds with a large volume per atom in our tests, it missed measured formation enthalpies by 0.06 eV per atom and volumes by 1.7% on average. Its competing phases and elements may have used any of our builds. Put on one zero, their energies agreed within 0.13 meV per atom in nine of ten, but about one magnetic run in fifty ended in another state."}}, "run_times": {"relaxation_and_ground_state": ["The learned potential PET-MAD, first guess at the structure, which DFT may not use (14 atoms): 14 s on 4 vCPUs (Intel Xeon).", "Our DFT code, r²SCAN+rVV10 single point, 2 runs (14 atoms): 14 s (3×3×3 k-mesh) and 21 s (24 k-points, spin-polarised) on 4 vCPUs (Intel Xeon).", "Our DFT code, r²SCAN+rVV10 relaxation, 2 runs (14 atoms): 11 s (96 k-points, 2 steps) and 17 s (24 k-points, 9 steps) on 16 vCPUs (Intel Xeon).", "Our DFT code, r²SCAN+rVV10 single point with band energies, 2 runs (14 atoms, 24 k-points): 10 s (bands at 38 k-points) and 20 s (bands at 75 k-points) on 16 vCPUs (Intel Xeon).", "Our DFT code, r²SCAN+rVV10+SOC single point with band energies (14 atoms, 3×3×3 k-mesh, bands at 14 k-points): 18 s on 16 vCPUs (Intel Xeon).", "Together these used 24 vCPU-minutes."]}}